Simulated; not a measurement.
{"formula": "La2AgAu3", "space_group": "Imm2", "property": "optical response and colour of a metal", "method": {"name": "r²SCAN", "program": "dft", "known_error": "In our tests on 21 metals, its reflectance near 633 nm missed the measured one by 4 percentage points in the median, but by 19 to 28 in copper, TiN and AuAl₂, and in an earlier test by 38 in VN."}, "notes": ["The spectrum is that of independent particles, without local fields or spin–orbit coupling. The free electrons' damping isn't calculated, but taken as 0.1 eV. The transitions between bands are smeared by 0.1 eV, and their lifetimes, which would smooth peaks and dips, are left out.", "A reflectance is a flat surface's at normal incidence, and the colour is that of its mirror reflection in daylight. They and ε are means over polarisations. The film is free-standing and has that mean ε, and the sunlight is AM1.5G. The sphere is far smaller than the wavelength, and a value for a range is a mean over photon energy.", "r²SCAN puts the filled d bands of Au too high, so any transitions from them begin too low, in a true metal by some tenths of an eV. r²SCAN misplaces the f levels of La, so the transitions from or to them are unreliable.", "The lowest plasmon is taken as the first energy at which ε₁ rises through zero with an ε₂ under 2, or under 5 if that zero is sharp. The strongest peak of energy loss can lie far higher. Over 8 eV ε₁ often grazes zero, so the plasmon can be many eV wide, and another zero could have counted. Its energy hasn't been tested against measurement."], "structure": {"cell": {"a": 4.119, "b": 4.114, "c": 17.981}, "sites": [["La", "2a", 0, 0, 0], ["La", "2b", 0, 0.5, 0.2437], ["Ag", "2a", 0, 0, 0.4161], ["Au", "2a", 0, 0, 0.568], ["Au", "2b", 0, 0.5, 0.6677], ["Au", "2b", 0, 0.5, 0.8206]], "relaxed_in": "r²SCAN", "starting_structure": "a calculated one from the Alexandria database"}, "values": {"unscreened_plasma_energy_of_free_electrons_eV": 3.63, "least_unscreened_plasma_energy_over_polarisations_eV": 3.33, "polarisation_of_plasmon_and_onset": "along a", "lowest_plasmon_eV": 10.34, "interband_onset_eV": null, "reflectance_percent": {"450 nm": 47, "550 nm": 53, "633 nm": 53, "650 nm": 54}, "permittivity_at_633_nm": {"ε1": -3.5, "ε2": 13}, "interband_ε2": {"0.5 eV": 86, "0.75 eV": 43, "1 eV": 30, "1.25 eV": 22, "1.5 eV": 15, "2 eV": 12, "3 eV": 4.9, "5 eV": 8.1}, "plasmonic_quality_−ε1/ε2_at_633_nm": 0.28, "colour_CIELAB": {"L*": 77, "a*": -2, "b*": 7, "C*": 7}, "sunlight_absorbed_by_an_opaque_piece_percent": 41, "daylight_through_a_10_nm_film_percent": 36, "width_of_hyperbolic_range_eV": 0.0, "absorption_of_a_small_sphere_in_water_um2_per_um3": {"400 to 700 nm": 29, "700 to 1350 nm": 7.0}, "mean_interband_ε2_from_800_to_2500_nm": 34}, "ground_state": {"method": "r²SCAN", "program": "dft", "energy_above_hull_meV_per_atom": 51, "magnetic_order": "none"}, "notes_on_the_results": {"notes": ["The free electrons' plasma energy is 3.63 eV (3.9 along a, 3.7 along b and 3.3 along c). The plasmon is given for light polarised along a, where the crystal conducts best. That polarisation's ε₁ first rises through zero at 3.09 eV, but with an ε₂ of 5.1 that is too damped to count as a plasmon. The lowest zero that is sharp, or has little loss, is the plasmon at 10.34 eV.", "Up to 8 eV, the mean ε₂ of the transitions between bands has a local peak of 8.8 at 4.7 eV. For light polarised along a, the ε₂ of the transitions between bands is already over 1 at 0.3 eV, the lowest energy that is looked at, so no onset is given. A clear window, in which it stays under 1 just above the plasmon, is looked for only where the plasmon lies under 5 eV.", "At 633 nm, by axis, ε is −3.6 + 15i along a, −0.59 + 13i along b and −6.3 + 10i along c. Depending on the polarisation, it reflects 54% along a, 47% along b and 59% along c, a contrast of 12 points.", "Between 0.5 and 5 eV, a small sphere of it in water absorbs with its most prominent peak at 2.92 eV, where its cross-section for each volume is 47 μm² per μm³ and ε is −2.2 + 5.5i for the polarisation that absorbs most. By 5 eV that cross-section has risen further, to 57. The sphere's plasmon needs ε₁ near −3.5 and a small ε₂.", "From 4.53 eV to 5.22 eV, ε₁ is negative for one polarisation and positive for another, and that is the widest of several such stretches. But to count as hyperbolic it has to be larger in size than ε₂ in both, and no such range is 0.05 eV wide. Within that stretch it comes nearest at 4.64 eV, where ε is 2.7 + 8.9i along a, 2.6 + 7.6i along b and −1.1 + 9.7i along c.", "The remaining notes are on the crystal's structure and ground state.", "Another structure of this formula, one from OQMD in space group Fmmm, lies 43 meV per atom below the crystal."]}, "run_times": {"this_property": ["r²SCAN single point with independent-particle optics (6 atoms, 432 k-points, 108-point k-mesh for the optics, 118 bands, k·p interpolation between the k-points): 2.1 min on 4 vCPUs (Intel Xeon)."]}}